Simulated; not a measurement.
{"formula": "Ba2In5P5", "space_group": "Pnma", "property": "point defect", "of": {"defect": "C on P's site", "site": ["P", "4c", 0.3025, 0.25, 0.1249]}, "method": {"name": "HSE06 supercell at one k-point, with the atoms held where r²SCAN+rVV10 left them after a search in PBEsol, and corrected for its size", "program": "VASP 6.6.1, with our DFT code for the band gap and the permittivities, and pydefect 0.10.1 for the correction"}, "notes": ["Charges from +1 to −1 were calculated, in a supercell of 144 atoms whose images lie 12.5 Å apart. There, at one mean-value k-point, away from Γ, VASP relaxed twelve defect structures with PBEsol, and then, with r²SCAN+rVV10, the best at each charge that the defect held. A relaxation stops, often at its first step in the second functional, once it is predicted to gain under 4 meV more in the first or 8 meV in the second, and that gain is counted. One that runs out of steps may have up to 50 meV left. The size correction (after Kumagai and Oba) uses a static permittivity of 18 to 22 by axis. Of three sites it is on the one that is lowest at a charge of −1, by 0.12 and 0.21 eV in PBEsol. Its other charges were started only there, and on another site its levels may differ. Of the five sites that P has, only three were calculated.", "Only the nearest neighbours are listed, so longer bonds may be left out."], "caution": "Some of these results are doubtful; see the notes after them.", "structure": {"cell": {"a": 17.316, "b": 4.17, "c": 17.519}, "sites": [["Ba", "4c", 0.0196, 0.25, 0.1216], ["Ba", "4c", 0.0415, 0.25, 0.63], ["In", "4c", 0.1576, 0.25, 0.3102], ["In", "4c", 0.1717, 0.25, 0.9412], ["In", "4c", 0.2897, 0.25, 0.6258], ["In", "4c", 0.3134, 0.25, 0.2767], ["In", "4c", 0.3298, 0.25, 0.9725], ["P", "4c", 0.084, 0.25, 0.4412], ["P", "4c", 0.1046, 0.25, 0.8088], ["P", "4c", 0.3025, 0.25, 0.1249], ["P", "4c", 0.3849, 0.25, 0.5116], ["P", "4c", 0.3917, 0.25, 0.7353]], "relaxed_in": "r²SCAN+rVV10", "starting_structure": "a measured one from the Crystallography Open Database"}, "values": {"host_band_gap_eV": 0.86, "stable_charges": [0, -1], "transition_levels": [{"charges": "0/-1", "above_valence_band_eV": null, "below_conduction_band_eV": null}]}, "ground_state": {"method": "r²SCAN+rVV10", "program": "our DFT code", "energy_above_hull_meV_per_atom": 0, "magnetic_order": "none"}, "notes_on_the_results": {"notes": ["VASP then ran HSE06 on two of the defect's structures and on the perfect cell, with the atoms held. Those are the states that were stable in r²SCAN or might become so, and the hybrid hasn't tested any other charge. The valence-band top is the perfect cell's highest level, moved by r²SCAN's step from its k-point to the true top, and the gap of 0.9 eV is HSE06's by our DFT code.", "A carrier is widely spread in the hybrid. In so small a cell its exchange with itself and the size correction then make its level too deep, so that isn't settled. In our tests such acceptors came out 0.15 to 0.35 eV deeper than measured.", "As the Fermi level rises through the gap, the defect's charge goes from 0 to −1. (0/−1) isn't settled, and came out 0.06 eV above the valence-band top and 0.80 eV below the conduction-band bottom. No positive state was found to be stable in the gap.", "Counting from the valence-band top, the study from r²SCAN+rVV10's energies, in the same gap, has (0/−1) shallow, about 0.025 eV from the valence-band top by a hydrogen-like model.", "At a charge of −1, it has 4 In at 2.34 to 2.37 Å, where P had 4 In at 2.63 to 2.71 Å. At a charge of 0, with one unpaired electron, it has 4 In at 2.33 to 2.37 Å, where P had 4 In at 2.63 to 2.71 Å.", "At a charge of 0 a carrier has a wide orbital, which in so small a cell gains up to 0.03 eV too much by exchange with itself, so it may be bound that much less.", "The remaining notes are on the crystal's structure and ground state.", "At its size, the gap in r²SCAN+rVV10 is typically 20 to 40% too narrow, by our tests, and can be under half the real one."], "on_the_method": {"known_error": "Only two deep acceptors' levels were checked, which were 0.06 and 0.13 eV deeper than measured."}}, "run_times": {"this_property": ["Our DFT code, r²SCAN single point (48 atoms, 8 k-points): 37 s on 4 vCPUs (AMD EPYC).", "Our DFT code, r²SCAN single point (48 atoms, 40 k-points): 25 s on 16 vCPUs (AMD EPYC).", "Our DFT code, r²SCAN single point with band energies, 2 runs (48 atoms, 24 k-points): 30 s (bands at 5 k-points) and 77 s (bands at 68 k-points) on 16 vCPUs (AMD EPYC).", "Our DFT code, HSE06 single point with band energies (48 atoms, 5 k-points, bands at 1 k-point): 4.8 min on 32 vCPUs (AMD EPYC).", "Our DFT code, r²SCAN single point with band energies (48 atoms, 24 k-points, bands at 4 k-points): 43 s on 4 vCPUs (Intel Xeon 6975P-C).", "Our DFT code, r²SCAN DFPT Γ-point phonons, permittivity and Born charges with their ground state (48 atoms, 40 k-points, further k-points of its own for the field's response): 27 min on 16 vCPUs (AMD EPYC).", "pydefect, finite-size charge corrections, 15 runs: 2 to 4 s each on 4 vCPUs, summing to 44 s.", "Its runs, timed or not, include those on the perfect crystal, and the semilocal search for the defect's structures."]}}